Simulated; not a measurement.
{"formula": "KGa", "space_group": "Pnma", "property": "plasma frequency and Fermi velocity", "method": {"name": "r²SCAN", "program": "The DFT code and BoltzTraP2 26.3.1", "known_error": "In our tests on 28 metals, its plasma frequencies missed the measured ones by 13% in the median and were mostly too high, most of all in the magnets Fe and FeSn, at 1.7 and 2.6 times the measured."}, "notes": ["BoltzTraP2 interpolated the bands from 16737 irreducible k-points. The sums over the Fermi surface are at 300 K, without spin–orbit coupling. The plasma frequency is Drude's, unscreened. All electrons are taken to have one mean free path λ, which isn't calculated. Correlations that make electrons heavier are left out."], "caution": "Some of these results are doubtful; see the notes after them.", "values": {"plasma_frequency_eV": 2.2, "rms_fermi_velocity_1e5_m_per_s": 4.86, "resistivity_times_mean_free_path_1e-16_ohm_m2": 54.4, "lowest_plasma_frequency_eV": 0.68, "highest_plasma_frequency_eV": 3.68, "resistivity_times_mean_free_path_along_best_axis_1e-16_ohm_m2": 20.0, "resistivity_times_mean_free_path_along_worst_axis_1e-16_ohm_m2": 419}, "structure": {"cell": {"a": 10.044, "b": 4.47, "c": 6.397}, "sites": [["K", "4c", 0.1744, 0.25, 0.0655], ["Ga", "4c", 0.0184, 0.25, 0.5624]], "relaxed_in": "r²SCAN", "starting_structure": "a calculated one from the Materials Project"}, "ground_state": {"method": "r²SCAN", "program": "dft", "energy_above_hull_meV_per_atom": 74, "magnetic_order": "none"}, "notes_on_the_results": {"notes": ["The plasma frequency is 3.68 eV along b, 0.69 along c and 0.68 along a, with a root mean square of 2.20. On their own k-mesh, these sums have 0.28 states per eV and atom at the Fermi level.", "The resistivity times λ is 20.0 × 10⁻¹⁶ Ω m² along b, 360 along c and 419 along a, with a harmonic mean of 54.4.", "Its free electrons move almost only along one direction. Such a metal often opens a gap by a Peierls distortion, which needs a larger cell or less symmetry than the relaxation allows.", "The remaining notes are on the crystal's structure and ground state.", "Another structure of this formula, one built by analogy with a form of KTl, in space group Cmce, lies 42 meV per atom below the crystal."]}, "run_times": {"this_property": ["r²SCAN single point with band energies (8 atoms, 168 k-points, bands at 64 k-points): 19 s on 4 vCPUs (AMD EPYC).", "r²SCAN single point with band energies, 18 runs (8 atoms, 168 k-points): from 13 s (bands at 135 k-points) to 72 s (bands at 3,068 k-points) on 16 vCPUs (AMD EPYC), summing to 11 min.", "BoltzTraP2, band interpolation and Boltzmann transport, 5 runs (8 atoms, 8 bands): from 4 s (64 irreducible k-points) to 44 s (2,205 irreducible k-points) on 4 vCPUs (Intel Xeon), summing to 65 s.", "BoltzTraP2, band interpolation and Boltzmann transport, 2 runs (8 atoms, 8 bands): 2.8 min (6,135 irreducible k-points) and 21 min (16,737 irreducible k-points) on 32 vCPUs.", "Together these used 16 vCPU-hours."]}}